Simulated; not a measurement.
{"formula": "RhPd3Sb2", "space_group": "C2/m", "property": "plasma frequency and Fermi velocity", "method": {"name": "r²SCAN", "program": "The DFT code and BoltzTraP2 26.3.1", "known_error": "In our tests on 28 metals, its plasma frequencies missed the measured ones by 13% in the median and were mostly too high, most of all in the magnets Fe and FeSn, at 1.7 and 2.6 times the measured."}, "notes": ["BoltzTraP2 interpolated the bands from 533 irreducible k-points. The sums over the Fermi surface are at 300 K, without spin–orbit coupling. The plasma frequency is Drude's, unscreened. All electrons are taken to have one mean free path λ, which isn't calculated. Correlations that make electrons heavier are left out."], "structure": {"cell": {"a": 13.11, "b": 3.885, "c": 4.161, "beta": 99.57}, "sites": [["Rh", "2a", 0, 0, 0], ["Pd", "2d", 0, 0.5, 0.5], ["Pd", "4i", 0.163, 0, 0.6071], ["Sb", "4i", 0.3572, 0, 0.9099]], "relaxed_in": "r²SCAN", "starting_structure": "a calculated one from the Alexandria database"}, "values": {"plasma_frequency_eV": 3.81, "rms_fermi_velocity_1e5_m_per_s": 3.9, "resistivity_times_mean_free_path_1e-16_ohm_m2": 15.3, "lowest_plasma_frequency_eV": 3.22, "highest_plasma_frequency_eV": 4.38, "resistivity_times_mean_free_path_along_best_axis_1e-16_ohm_m2": 11.7, "resistivity_times_mean_free_path_along_worst_axis_1e-16_ohm_m2": 20.3}, "ground_state": {"method": "r²SCAN", "program": "dft", "energy_above_hull_meV_per_atom": 115, "magnetic_order": "none"}, "notes_on_the_results": {"notes": ["The plasma frequency is 4.38 eV along b, 3.74 at 4° from a and 3.22 at 4° from the normal to the ab plane, with a root mean square of 3.81. On their own k-mesh, these sums have 0.64 states per eV and atom at the Fermi level.", "The resistivity times λ is 11.7 × 10⁻¹⁶ Ω m² along b, 16.3 at 3° from a and 20.3 at 3° from the normal to the ab plane, with a harmonic mean of 15.3."]}, "run_times": {"this_property": ["r²SCAN single point with band energies (6 atoms, 420 k-points, bands at 216 k-points): 27 s on 4 vCPUs (Intel Xeon).", "r²SCAN single point with band energies, 2 runs (6 atoms, 420 k-points): 15 s (bands at 320 k-points) and 25 s (bands at 533 k-points) on 16 vCPUs (Intel Xeon).", "BoltzTraP2, band interpolation and Boltzmann transport, 2 runs (6 atoms, 4 bands): 4 s (216 irreducible k-points) and 5 s (533 irreducible k-points) on 4 vCPUs (Intel Xeon).", "Together these used 13 vCPU-minutes."]}}